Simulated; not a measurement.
{"formula": "AgAu4In", "space_group": "C2/m", "property": "plasma frequency and Fermi velocity", "method": {"name": "r²SCAN", "program": "The DFT code and BoltzTraP2 26.3.1", "known_error": "In our tests on 28 metals, its plasma frequencies missed the measured ones by 13% in the median and were mostly too high, most of all in the magnets Fe and FeSn, at 1.7 and 2.6 times the measured."}, "notes": ["BoltzTraP2 interpolated the bands from 1550 irreducible k-points. The sums over the Fermi surface are at 300 K, without spin–orbit coupling. The plasma frequency is Drude's, unscreened. All electrons are taken to have one mean free path λ, which isn't calculated. Correlations that make electrons heavier are left out."], "values": {"plasma_frequency_eV": 7.87, "rms_fermi_velocity_1e5_m_per_s": 12.4, "resistivity_times_mean_free_path_1e-16_ohm_m2": 10.1, "lowest_plasma_frequency_eV": 7.46, "highest_plasma_frequency_eV": 8.16, "resistivity_times_mean_free_path_along_best_axis_1e-16_ohm_m2": 9.69, "resistivity_times_mean_free_path_along_worst_axis_1e-16_ohm_m2": 11.2}, "structure": {"cell": {"a": 5.061, "b": 8.915, "c": 5.046, "beta": 107.85}, "sites": [["Ag", "2a", 0, 0, 0], ["Au", "4g", 0, 0.3341, 0], ["Au", "4h", 0, 0.1653, 0.5], ["In", "2d", 0, 0.5, 0.5]], "relaxed_in": "r²SCAN", "starting_structure": "a calculated one from the Alexandria database"}, "ground_state": {"method": "r²SCAN", "program": "dft", "energy_above_hull_meV_per_atom": 16, "magnetic_order": "none"}, "notes_on_the_results": {"notes": ["The plasma frequency is 8.16 eV along c, 7.98 along b and 7.46 normal to the bc plane, with a root mean square of 7.87. On their own k-mesh, these sums have 0.28 states per eV and atom at the Fermi level.", "The resistivity times λ is 9.69 × 10⁻¹⁶ Ω m² along b, 9.70 at 3° from c and 11.2 at 3° from the normal to the bc plane, with a harmonic mean of 10.1."]}, "run_times": {"this_property": ["r²SCAN single point with band energies (6 atoms, 432 k-points, bands at 205 k-points): 29 s on 4 vCPUs (AMD EPYC).", "r²SCAN single point with band energies, 5 runs (6 atoms, 432 k-points): from 11 s (bands at 320 k-points) to 20 s (bands at 775 k-points) on 16 vCPUs (AMD EPYC), summing to 78 s.", "BoltzTraP2, band interpolation and Boltzmann transport, 3 runs (6 atoms, 4 bands): from 10 s (205 irreducible k-points) to 15 s (1,550 irreducible k-points) on 4 vCPUs (Intel Xeon), summing to 36 s.", "Together these used 25 vCPU-minutes."]}}